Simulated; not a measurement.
{"formula": "Fe3Rh12Al", "space_group": "P4/mmm", "property": "orbital make-up of the electronic states", "method": {"name": "r²SCAN, with Löwdin's projections of the states", "program": "our DFT code", "known_error": "In our tests on 61 crystals, our DFT code and VASP agreed within 0.05 eV on a centre and 1 point on a share nine times in ten, but another choice of orbitals often changes a share by 10 to 60% of itself, and typically moves a centre by 0.1 eV, or by 0.3 for an early metal's d and 0.7 for a metal's p."}, "notes": ["Our DFT code projects the states on free atoms' orbitals, made orthogonal by Löwdin's method, and our own script averages over energy, so counts and shares are approximate.", "A shell's centre is the mean energy of the middle 80% of its filled states, over all its element's atoms, and its marks are the means around their 10% and 90% points. Its count includes its share of the bonds, so a formally empty shell has one too.", "Energies are from the Fermi level, and states are counted down to −12 eV, or −17 for Al 3p. A shell may have gaps between its marks, so its centre is a mean and needn't be a level. Weight in a distant band can pull a mark far out, and the centre too.", "Densities of states are of both spins, and are converged to about 5%, except beside narrow peaks and in dips. Those at the Fermi level are averaged over about 0.1 eV, so beside a steep edge they take in its tail.", "The rest of the states lies in shells that aren't named, such as most elements' outer s, or in no orbital, as between the atoms. Most metals' empty p shells aren't projected on, so their neighbours' counts and shares take in part of that weight.", "The remaining notes are on the crystal's structure and ground state.", "r²SCAN puts the magnetic metals Cr, Fe and Co too low in energy beside many of their compounds, so one that has been made can seem unstable, most of all where that element is among its competing phases.", "r²SCAN can give a metal moments that are too large, or that the real one lacks, and can choose the wrong order."], "caution": "The crystal's structure or ground state is in some doubt; see the notes after the results.", "structure": {"cell": {"a": 3.784, "c": 15.106}, "sites": [["Fe", "1a", 0, 0, 0], ["Fe", "2g", 0, 0, 0.2506], ["Rh", "1c", 0.5, 0.5, 0], ["Rh", "1d", 0.5, 0.5, 0.5], ["Rh", "2h", 0.5, 0.5, 0.249], ["Rh", "4i", 0, 0.5, 0.1247], ["Rh", "4i", 0, 0.5, 0.3736], ["Al", "1b", 0, 0, 0.5]], "relaxed_in": "r²SCAN", "starting_structure": "a calculated one from the Alexandria database"}, "values": {"filled_shells": {"Fe 3d": {"electrons_per_atom": 6.4, "centre_eV": -3.6, "lower_mark_eV": -5.4, "upper_mark_eV": -1.0}, "Rh 4d": {"electrons_per_atom": 8.3, "centre_eV": -2.82, "lower_mark_eV": -5.2, "upper_mark_eV": -0.6}, "Al 3p": {"electrons_per_atom": 2.1, "centre_eV": -3.96, "lower_mark_eV": -6.1, "upper_mark_eV": -1.2}}, "states_at_the_fermi_level_per_eV_per_atom": 0.87, "mean_states_per_eV_per_atom_in_ranges_from_the_fermi_level": {"−1.5 to 0 eV": 1.39, "−0.3 to 0 eV": 1.08, "0 to 0.3 eV": 0.78, "0 to 1.5 eV": 0.94}, "shares_at_the_fermi_level_percent": {"Rh 4d": 75, "Fe 3d": 11, "Al 3p": 1, "the rest": 12}, "states_at_the_fermi_level_per_eV_per_atom_of_its_element": {"Fe 3d": 0.53, "Rh 4d": 0.87, "Al 3p": 0.15}}, "ground_state": {"method": "r²SCAN", "program": "our DFT code", "energy_above_hull_meV_per_atom": 44, "magnetic_order": "ferrimagnetic", "kind_of_order_is_decided_in_this_method": false}, "notes_on_the_results": {"notes": ["Within 1.5 eV of the Fermi level the density of states, per eV and atom and averaged over about 0.1 eV, is highest (1.79) at −0.80 eV. Within 1.5 eV of the Fermi level it is lowest (0.63) at +0.35 eV.", "The remaining notes are on the crystal's structure and ground state.", "The magnetic order is undecided, since the lowest states are too close to rank with confidence.", "In its magnetic order, a distortion shifts atoms by up to 0.01 Å, which is averaged out in the structure that is given."]}, "run_times": {"this_property": ["Our DFT code, r²SCAN single point with density of states (16 atoms, 243 k-points, 1,445-point k-mesh for the density of states, spin-polarised): 2.0 min on 16 vCPUs (Intel Xeon)."]}}